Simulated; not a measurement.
{"formula": "Fe5B2As", "space_group": "I4/mcm", "property": "relaxed structure and formation energy", "method": {"name": "r²SCAN", "program": "dft", "known_error": "On magnetic metals in our tests, it missed measured formation enthalpies by 0.08 eV per atom and volumes by 2% on average. Its competing phases and elements may have used any of our builds. Put on one zero, their energies agreed within 0.13 meV per atom in nine of ten, but about one magnetic run in fifty ended in another state."}, "notes": ["A learned potential took the relaxation's first steps, and DFT finished it. No distortion of lower symmetry was looked for, except any that an order of spins or orbitals brings, so the crystal may be unstable against one.", "The hull is built from a list of measured and predicted phases of these elements, in the same method. Most of those were relaxed by a learned potential and then loosely by DFT, which in a few left the potential's cell as it was.", "In our tests the cohesive energies of 22 transition metals missed by 0.4 eV per atom on average, and a compound carries its elements' errors in proportion.", "The states at the Fermi level are averaged over about 0.1 eV.", "A label such as Fe1 counts that element's sites, in the structure's order.", "Our list of phases has no other structure of this formula, so none was compared.", "r²SCAN puts the magnetic metals Cr, Fe and Co too low in energy beside many of their compounds, so one that has been made can seem unstable, most of all where that element is among its competing phases. In our tests, the formation energies of CoSb, Co₂P, Zr₂Co, HfCo₂, FeGe, FeSi and Cr₃Si lay about 0.1 to 0.2 eV per atom above measured ones, but those of Pt's alloys with Cr or Fe (CrPt₃, FePt, FePt₃ and Fe₃Pt) lay about as far below.", "r²SCAN can give a metal moments that are too large, or that the real one lacks, and can choose the wrong order."], "caution": "Some of these results are doubtful; see the notes after them.", "values": {"formation_energy_eV_per_atom": -0.157, "energy_above_hull_meV_per_atom": 52, "cohesive_energy_eV_per_atom": 4.98, "band_gap_eV": 0.0, "states_at_fermi_level_per_eV_per_atom": 0.43, "unenhanced_sommerfeld_coefficient_mJ_per_K2_per_mol_of_atoms": 1.0, "density_g_per_cm3": 7.55, "volume_Å3_per_atom": 10.32, "magnetic_order": "antiferromagnetic", "kind_of_order_is_decided_in_this_method": false, "net_moment_μB_per_formula_unit": 0.0, "dimensions_of_bonding": 3, "is_polar": false, "nearest_neighbours_Å": {"B–B": 1.82, "Fe–B": 2.13, "Fe–As": 2.43}, "neighbours": {"Fe1": "4 B at 2.22 Å, 8 Fe at 2.50 Å and 2 As at 2.69 Å [FeB₄As₂ octahedron]", "Fe2": "3 B (2 at 2.13 and 1 at 2.20 Å), 2 As at 2.43 Å and 9 Fe at 2.50 to 2.92 Å", "B": "1 B at 1.82 Å and 8 Fe (4 at 2.13, 2 at 2.20 and 2 at 2.22 Å)", "As": "10 Fe (8 at 2.43 and 2 at 2.69 Å)"}, "lowest_mixture_of_other_formulas": [{"formula": "Fe2B", "space_group": "I4/mcm", "share_of_atoms": 0.75, "formation_energy_eV_per_atom": -0.243, "structure_is_from": "the Materials Project"}, {"formula": "FeAs", "space_group": "Pnma", "share_of_atoms": 0.25, "formation_energy_eV_per_atom": -0.105, "structure_is_from": "the Materials Project"}], "energy_above_that_mixture_meV_per_atom": 52}, "structure": {"cell": {"a": 5.545, "c": 10.744}, "sites": [["Fe", "4c", 0, 0, 0], ["Fe", "16l", 0.1679, 0.6679, 0.131], ["B", "8h", 0.3841, 0.8841, 0], ["As", "4a", 0, 0, 0.25]], "relaxed_in": "r²SCAN", "before_relaxation": {"source": "a guess, made by putting other elements into another crystal's structure, and relaxing or resizing it with learned potentials", "space_group": "I4/mcm", "cell": {"a": 5.597, "c": 10.603}, "sites": [["Fe", "4c", 0, 0, 0], ["Fe", "16l", 0.1715, 0.6715, 0.1312], ["B", "8h", 0.3853, 0.8853, 0], ["As", "4a", 0, 0, 0.25]]}}, "notes_on_the_results": {"notes": ["The formation energy is relative to ferromagnetic bcc Fe, α-rhombohedral B and black As (not its usual form).", "The relaxed crystal is itself among the listed phases, one built by analogy with a form of Fe₅B₂P.", "The magnetic order is undecided, since the lowest states are too close to rank with confidence."]}, "run_times": {"relaxation_and_ground_state": ["The learned potential PET-OMat, first guess at the structure, which DFT may not use (16 atoms): 11 s on 4 vCPUs (AMD EPYC).", "r²SCAN single point, 9 runs (16 atoms): from 11 s (200 k-points, light settings) to 39 s (200 k-points, spin-polarised, light settings) on 4 vCPUs (Intel Xeon), summing to 3.4 min.", "r²SCAN single point, 65 runs (spin-polarised): from 7 s to 39 s (both of those: 16 atoms, 200 k-points, light settings) on 16 vCPUs, summing to 19 min.", "r²SCAN relaxation, 3 runs (spin-polarised): from 14 s (16 atoms, 245 k-points, 7 steps) to 36 s (16 atoms, 245 k-points, 6 steps) on 16 vCPUs (AMD EPYC), summing to 74 s.", "r²SCAN single point (16 atoms, 200 k-points, spin-polarised, light settings): 3.7 min on 16 vCPUs (AMD EPYC).", "r²SCAN single point with band energies (32 atoms, 300 k-points, bands at 85 k-points, spin-polarised): 55 s on 16 vCPUs (AMD EPYC).", "Together these used 6.8 vCPU-hours."]}}